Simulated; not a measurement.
{"material": "amorphous Al₀.₅Si₀.₅O₁.₅N₀.₁₇ on 4H-SiC", "family": "amorphous insulators on GaN and silicon carbide", "design": {"channel": "4H-SiC", "host": "Al", "guest": "Si", "share": 0.5, "nitrogen": 0.1}, "what": "one cell of amorphous Al₀.₅Si₀.₅O₁.₅N₀.₁₇", "formula": "Al23N7O70Si23", "method": "Quenched from the melt with the learned potential PET-MAD, which also gave the vibrations, and relaxed with its cell in r²SCAN (our DFT code). The gap with vibrations is from one snapshot, so its difference from the gap at rest is noisy. A gap is at Γ. It passes over one filled level for every 20 anions, and up to as many empty ones that are spread over fewer than ten atoms. The optical permittivity is from r²SCAN in VASP.", "check_against_measurements": {"summary": "Barriers for holes were compared with 18 photoemission values from three groups, mostly of simple oxides on GaN. A change of insulator within one group's values was 0.63 eV off, against 1.03 eV for predicting no change, but among the metal oxides alone it was hardly better than predicting no change. Barriers for electrons failed the same check (1.6 eV off, no better than no change), and oxynitrides, the interface's own dipole and the other properties are unchecked.", "properties": {"barrier for holes": {"bar": "missed, with an error in a change of 0.63 eV, where 0.5 was allowed and predicting no change gives 1.03", "least_change_taken_as_resolved": "0.65 eV"}}, "failed": {"barrier for electrons": "an error in a change of 1.63 eV, against a bar of 0.50 and 1.60 for predicting no change"}}, "known_limit": "Against 12 measured cases on GaN and SiC, ten of this method's conduction edges were within about 0.8 eV, as often high as low. MgO's was about 3 eV too low, and that of an oxide of Al and Ti 1.5 eV too high. So a change in the barrier for electrons between insulators was no better than predicting none.", "caveats": ["By our own rule, a cell is partly crystallised if its cations' strongest Bragg peak is over half a perfect crystal's. Glassy ones have 0.15 to 0.4 of it, and some lie between.", "The hybrid's gaps of these glasses can miss those of real films by about 2 eV either way. Silica's is 9.9 eV against a measured 8.9 (Afanas'ev and Stesmans, 2000), and MgO's barriers on GaN are 2.3 eV for holes and 0.1 for electrons, against a measured 1.2 and 2.8 (Supardan and colleagues, 2019)."], "quench_ps": 13.8, "partly_crystallised": false, "density_g_cm3": 2.413, "optical_permittivity_zz": 2.339, "gap_ev": {"r2scan": 4.205, "hse06": 5.205, "dielectric_dependent_pbe0": 7.634, "dielectric_dependent_pbe0_with_vibrations": 7.293}, "cations": {"Al": {"anions_around": 4.304, "median_bond_angstrom": 1.8}, "Si": {"anions_around": 4.0, "median_bond_angstrom": 1.633}}, "largest_force_left_ev_angstrom": 0.011, "structure_from_learned_potential": {"lattice_angstrom": [[12.003, 0.0, 0.0], [0.0, 12.003, 0.0], [0.0, 0.0, 12.003]], "sites_fractional": [["O", 0.653, 0.3751, 0.8053], ["O", 0.1041, 0.7869, 0.4179], ["Si", 0.5721, 0.7946, 0.4559], ["O", 0.8556, 0.1837, 0.3007], ["Si", 0.7453, 0.6827, 0.374], ["O", 0.2381, 0.6005, 0.4352], ["O", 0.7472, 0.0969, 0.034], ["Al", 0.3845, 0.3412, 0.8783], ["Al", 0.8194, 0.0027, 0.7034], ["O", 0.7706, 0.7233, 0.01], ["O", 0.5339, 0.2335, 0.6604], ["O", 0.9995, 0.7437, 0.0195], ["Si", 0.6416, 0.4344, 0.6833], ["Al", 0.0825, 0.6189, 0.9715], ["O", 0.1456, 0.318, 0.1528], ["Al", 0.206, 0.0381, 0.953], ["O", 0.8456, 0.7829, 0.4044], ["O", 0.6538, 0.7865, 0.5607], ["O", 0.3415, 0.999, 0.6845], ["Al", 0.6448, 0.7937, 0.7119], ["O", 0.7232, 0.974, 0.4164], ["O", 0.9418, 0.6176, 0.6765], ["O", 0.4362, 0.3487, 0.1735], ["Si", 0.6496, 0.1841, 0.0615], ["O", 0.2931, 0.3739, 0.9975], ["O", 0.8879, 0.9582, 0.5586], ["Al", 0.1563, 0.3208, 0.9965], ["O", 0.8927, 0.4668, 0.4382], ["N", 0.1323, 0.0945, 0.5649], ["N", 0.6416, 0.3774, 0.5543], ["O", 0.8669, 0.9196, 0.9802], ["Al", 0.968, 0.8049, 0.2957], ["Si", 0.8756, 0.0529, 0.0156], ["O", 0.1621, 0.0861, 0.8169], ["O", 0.7523, 0.3506, 0.3538], ["O", 0.096, 0.7999, 0.2118], ["Al", 0.0269, 0.9973, 0.6073], ["Si", 0.9148, 0.5391, 0.3247], ["O", 0.0973, 0.8748, 0.628], ["O", 0.9892, 0.254, 0.4569], ["Al", 0.3392, 0.709, 0.4116], ["O", 0.2976, 0.7201, 0.2735], ["Si", 0.3166, 0.3034, 0.5507], ["O", 0.6216, 0.1973, 0.1998], ["O", 0.347, 0.0087, 0.9542], ["O", 0.2889, 0.7985, 0.5279], ["Si", 0.0915, 0.225, 0.5371], ["O", 0.0967, 0.3094, 0.8612], ["Si", 0.8685, 0.8044, 0.0497], ["O", 0.3181, 0.1618, 0.1997], ["Al", 0.738, 0.4509, 0.4646], ["O", 0.8758, 0.812, 0.1815], ["Al", 0.2812, 0.6333, 0.1539], ["Si", 0.3994, 0.5011, 0.6879], ["O", 0.0018, 0.641, 0.3239], ["O", 0.0997, 0.6408, 0.8331], ["O", 0.5305, 0.5152, 0.6891], ["N", 0.1257, 0.478, 0.6756], ["O", 0.9659, 0.4312, 0.253], ["Si", 0.8645, 0.5319, 0.7469], ["Al", 0.9009, 0.3179, 0.3623], ["O", 0.9416, 0.9544, 0.3474], ["O", 0.7111, 0.5923, 0.4641], ["O", 0.3383, 0.441, 0.5755], ["O", 0.7436, 0.8918, 0.7433], ["Al", 0.4545, 0.2054, 0.1629], ["Si", 0.4667, 0.9627, 0.7064], ["O", 0.6885, 0.3049, 0.0111], ["N", 0.614, 0.1703, 0.4394], ["O", 0.6349, 0.7519, 0.3418], ["Si", 0.5572, 0.2639, 0.5291], ["O", 0.3778, 0.201, 0.8627], ["O", 0.0469, 0.2587, 0.672], ["Al", 0.6093, 0.1261, 0.7162], ["Si", 0.4083, 0.4261, 0.069], ["Al", 0.239, 0.1001, 0.6826], ["N", 0.4933, 0.4044, 0.9605], ["O", 0.7488, 0.1257, 0.7168], ["O", 0.1422, 0.9225, 0.0198], ["O", 0.3396, 0.6204, 0.658], ["O", 0.3837, 0.5529, 0.103], ["O", 0.1726, 0.5581, 0.2223], ["O", 0.1953, 0.6996, 0.0472], ["Al", 0.4013, 0.7499, 0.6213], ["Si", 0.8403, 0.9213, 0.4375], ["O", 0.8512, 0.5881, 0.8678], ["Al", 0.0898, 0.4509, 0.1723], ["Si", 0.0714, 0.6056, 0.7088], ["O", 0.1014, 0.1306, 0.2583], ["O", 0.4662, 0.7055, 0.4831], ["O", 0.9383, 0.0485, 0.1314], ["Si", 0.7316, 0.6371, 0.9133], ["O", 0.6767, 0.5274, 0.9706], ["N", 0.4882, 0.8263, 0.7122], ["O", 0.5108, 0.911, 0.4321], ["O", 0.1943, 0.3063, 0.4898], ["O", 0.9335, 0.4178, 0.7691], ["O", 0.5198, 0.0447, 0.8158], ["O", 0.9599, 0.0426, 0.729], ["O", 0.173, 0.1633, 0.0343], ["Al", 0.962, 0.0841, 0.265], ["Al", 0.1489, 0.6702, 0.3237], ["Al", 0.7037, 0.2127, 0.3242], ["Si", 0.4404, 0.0987, 0.9227], ["O", 0.6616, 0.6882, 0.8135], ["O", 0.3411, 0.4398, 0.7862], ["O", 0.8052, 0.6037, 0.2787], ["O", 0.9434, 0.1299, 0.9288], ["N", 0.5166, 0.1438, 0.0322], ["O", 0.5597, 0.0201, 0.6191], ["O", 0.4274, 0.2799, 0.4795], ["Al", 0.2232, 0.5436, 0.5715], ["Al", 0.0249, 0.1463, 0.8106], ["O", 0.2967, 0.2326, 0.6603], ["O", 0.0799, 0.4825, 0.028], ["Al", 0.596, 0.0241, 0.472], ["Si", 0.1888, 0.1834, 0.1736], ["Si", 0.0593, 0.3742, 0.7438], ["Si", 0.6296, 0.4046, 0.9383], ["Si", 0.1517, 0.793, 0.5432], ["Si", 0.113, 0.8092, 0.0784], ["O", 0.7539, 0.5119, 0.6755], ["O", 0.1369, 0.6713, 0.6076]]}, "structure_after_r2scan": {"lattice_angstrom": [[12.064, -0.059, -0.029], [-0.059, 11.977, 0.378], [-0.029, 0.378, 11.846]], "sites_fractional": [["O", 0.6497, 0.3769, 0.8082], ["O", 0.103, 0.7961, 0.407], ["Si", 0.574, 0.7962, 0.4514], ["O", 0.8561, 0.1864, 0.304], ["Si", 0.7456, 0.6853, 0.3693], ["O", 0.2386, 0.6077, 0.4292], ["O", 0.7418, 0.0872, 0.0306], ["Al", 0.3887, 0.3412, 0.8864], ["Al", 0.8195, 0.9911, 0.7035], ["O", 0.7761, 0.7189, 0.0096], ["O", 0.5338, 0.2251, 0.6657], ["O", 0.9999, 0.7419, 0.0146], ["Si", 0.6415, 0.4379, 0.6816], ["Al", 0.0839, 0.6212, 0.966], ["O", 0.1487, 0.319, 0.1614], ["Al", 0.2036, 0.0474, 0.9598], ["O", 0.8447, 0.7817, 0.4067], ["O", 0.6503, 0.7804, 0.5618], ["O", 0.3374, 0.9966, 0.6919], ["Al", 0.6379, 0.7869, 0.7135], ["O", 0.7244, 0.9774, 0.4188], ["O", 0.9413, 0.6226, 0.6663], ["O", 0.4449, 0.3411, 0.1812], ["Si", 0.6483, 0.1729, 0.0657], ["O", 0.2996, 0.372, 0.0051], ["O", 0.8889, 0.9521, 0.5591], ["Al", 0.1584, 0.3317, 0.0016], ["O", 0.8863, 0.4645, 0.4403], ["N", 0.1286, 0.1006, 0.5727], ["N", 0.6421, 0.3758, 0.5572], ["O", 0.8696, 0.9224, 0.9777], ["Al", 0.9736, 0.8079, 0.2988], ["Si", 0.872, 0.0547, 0.0112], ["O", 0.1588, 0.091, 0.8201], ["O", 0.7495, 0.3511, 0.3495], ["O", 0.0975, 0.7924, 0.2064], ["Al", 0.0269, 0.9938, 0.6064], ["Si", 0.9154, 0.5423, 0.3264], ["O", 0.1039, 0.8754, 0.6197], ["O", 0.9876, 0.2609, 0.4607], ["Al", 0.3408, 0.7152, 0.4013], ["O", 0.3015, 0.7255, 0.2604], ["Si", 0.3167, 0.3083, 0.5502], ["O", 0.6237, 0.1846, 0.2046], ["O", 0.3413, 0.008, 0.9632], ["O", 0.291, 0.8049, 0.5142], ["Si", 0.0897, 0.2317, 0.5418], ["O", 0.1053, 0.3246, 0.8663], ["Si", 0.8718, 0.8024, 0.0478], ["O", 0.3184, 0.1572, 0.2076], ["Al", 0.7339, 0.4483, 0.458], ["O", 0.8826, 0.8112, 0.1805], ["Al", 0.2842, 0.6342, 0.1488], ["Si", 0.4002, 0.5021, 0.6835], ["O", 0.0046, 0.6411, 0.3333], ["O", 0.0991, 0.6416, 0.8246], ["O", 0.5305, 0.5172, 0.6796], ["N", 0.122, 0.4808, 0.6693], ["O", 0.9652, 0.4367, 0.2554], ["Si", 0.864, 0.5361, 0.7431], ["Al", 0.8973, 0.3205, 0.362], ["O", 0.9395, 0.9548, 0.3454], ["O", 0.7033, 0.5888, 0.4565], ["O", 0.3376, 0.4448, 0.5725], ["O", 0.7395, 0.8808, 0.7441], ["Al", 0.4559, 0.1976, 0.1689], ["Si", 0.4615, 0.9575, 0.7135], ["O", 0.6886, 0.2959, 0.0141], ["N", 0.6129, 0.1726, 0.4455], ["O", 0.6386, 0.7612, 0.337], ["Si", 0.5567, 0.2634, 0.5332], ["O", 0.384, 0.2023, 0.8667], ["O", 0.0424, 0.2597, 0.6804], ["Al", 0.611, 0.1154, 0.7194], ["Si", 0.4132, 0.4244, 0.0754], ["Al", 0.238, 0.1001, 0.6872], ["N", 0.497, 0.4084, 0.9652], ["O", 0.7502, 0.1141, 0.715], ["O", 0.1337, 0.9277, 0.0171], ["O", 0.3385, 0.6213, 0.6524], ["O", 0.3842, 0.549, 0.1079], ["O", 0.1718, 0.5613, 0.2211], ["O", 0.1964, 0.7028, 0.038], ["Al", 0.4003, 0.7528, 0.6143], ["Si", 0.8395, 0.9189, 0.4375], ["O", 0.8536, 0.593, 0.8623], ["Al", 0.0918, 0.4509, 0.1773], ["Si", 0.0701, 0.6074, 0.7003], ["O", 0.1, 0.1259, 0.2646], ["O", 0.4656, 0.7083, 0.4768], ["O", 0.9348, 0.0586, 0.1282], ["Si", 0.7362, 0.6322, 0.9164], ["O", 0.6911, 0.5165, 0.9798], ["N", 0.4822, 0.8204, 0.7147], ["O", 0.5141, 0.9149, 0.4294], ["O", 0.1929, 0.3144, 0.491], ["O", 0.9319, 0.421, 0.769], ["O", 0.5159, 0.0355, 0.8235], ["O", 0.9599, 0.0268, 0.7311], ["O", 0.173, 0.1687, 0.0405], ["Al", 0.9588, 0.0885, 0.2632], ["Al", 0.1494, 0.6752, 0.3149], ["Al", 0.7039, 0.2118, 0.3271], ["Si", 0.4397, 0.0937, 0.9288], ["O", 0.6544, 0.6786, 0.8198], ["O", 0.3441, 0.4375, 0.786], ["O", 0.8082, 0.6106, 0.276], ["O", 0.935, 0.1351, 0.9174], ["N", 0.5151, 0.1341, 0.0402], ["O", 0.5565, 0.0149, 0.624], ["O", 0.428, 0.2861, 0.4812], ["Al", 0.2228, 0.547, 0.5679], ["Al", 0.0192, 0.1381, 0.8003], ["O", 0.297, 0.2324, 0.6621], ["O", 0.085, 0.4836, 0.0292], ["Al", 0.5974, 0.0242, 0.4762], ["Si", 0.1901, 0.1824, 0.1805], ["Si", 0.0575, 0.3775, 0.7471], ["Si", 0.6321, 0.4017, 0.9427], ["Si", 0.1546, 0.7991, 0.5322], ["Si", 0.1127, 0.8072, 0.0712], ["O", 0.7521, 0.5177, 0.6745], ["O", 0.1395, 0.675, 0.5986]]}, "run_times": ["r²SCAN and HSE06 on the channel's crystal in our DFT code (8 atoms): 8 s on 16 vCPUs (Intel Xeon).", "melt, quench and vibrations of the glass with PET-MAD, 6 runs (123 atoms): 2,632 to 2,763 s each on 4 vCPUs (AMD EPYC).", "r²SCAN relaxation of the glass in our DFT code, 6 runs (123 atoms): 181 to 323 s each on 16 vCPUs (AMD EPYC, Intel Xeon).", "levels of the glass in our DFT code, once with HSE06 and twice with dielectric-dependent PBE0, 6 runs (123 atoms): 155 to 327 s each on 16 vCPUs (AMD EPYC).", "melt and quench of the insulator on the channel with PET-MAD, 10 runs (292 atoms): 1,118 to 3,068 s each on 16 vCPUs (AMD EPYC).", "r²SCAN relaxation of the stack in our DFT code, 10 runs (388 atoms): 164 to 486 s each on 16 vCPUs (AMD EPYC, Intel Xeon)."]}